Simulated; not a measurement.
{"material": "amorphous SiO₂/largely crystalline HfO₂ with an oxide layer of 75% B and 25% Ti", "family": "dipole layers between amorphous silica and largely crystalline hafnia", "design": {"dopant": "B", "codopant": "Ti", "share": 25}, "added_cations_1e14_per_cm2": {"B": 5.44, "Ti": 1.81}, "method": "Learned potentials made this structure. NEP89 quenched the two films, and PET-MAD relaxed them, and then, with every mass set to 25 u, melted the middle of the stack at 5000 K, held it at 3200 K for 4.5 ps, cooled it to 1400 K in 9 ps and then to 100 K, and relaxed it. r²SCAN at 500 eV (PAW, Γ point, dipole correction) then relaxed it for up to 12 steps, towards 0.12 eV/Å. Atoms tagged 0 stayed where the potentials put them, and those tagged 2 moved as one body. The undoped stacks' and crystalline oxides' values were calculated beforehand in the DFT code, with the same PAW files. A threshold shift is the vacuum step of a blank, which is the same stack with a layer of HfO₂, less this stack's.", "check_against_measurements": "This method missed its check: for six elements, differences between mean shifts were 0.32 V off, where 0.25 was allowed and predicting no change gives 0.44. That supports a large change's direction, and not its size. The other quantities are unchecked. No measured shift was compared for B. Measured with Ti alone, in other stacks: about +0.25 V for 1 nm of its oxide (Maeng et al., Applied Physics Letters 96, 082905, 2010).", "limits": "There is no silicon channel, gate metal or fixed charge, and the layer was put at the interface by hand. The potentials have no explicit long-range electrostatics. PET-MAD's energies favour large dipoles more than r²SCAN's do, so it probably exaggerates differences between layers. The slab's free faces can set its gap. The melt's height is fixed by an assumed volume for each oxide, which the added thickness mostly repeats.", "note": "This is one small glass. Its step scatters from glass to glass by 0.6 to 1.2 V, depending on the layer, so only the mean of many is a prediction. A state's shares are as the DFT code divides it among the atoms, and another division would give other shares.", "zero_of_the_shifts": "The blank only adds HfO₂ to HfO₂, which should shift nothing, yet its vacuum step lies 0.26 ± 0.05 V from that of the stack with no layer, for an unknown cause. So the zero of these shifts is unsure by about that much, and those from the blank were mostly more negative than the measured ones. This layer's mean shift is negative from the blank and positive from the stack with no layer, so the calculation doesn't show which way it moves a threshold.", "threshold_shift_of_all_cells_V": {"mean": -0.088, "standard_error": 0.072, "cells": 128, "mean_from_the_stack_with_no_layer": 0.177}, "r2SCAN": {"vacuum_step_hafnia_less_silica_eV": -1.371, "slab_gap_eV": 3.631, "highest_filled_state_shares": {"O": 0.94, "Si": 0.0, "Hf": 0.05, "B": 0.01, "Ti": 0.0}, "lowest_empty_state_shares": {"O": 0.21, "Si": 0.0, "Hf": 0.04, "B": 0.01, "Ti": 0.74}, "threshold_shift_V": -0.179, "largest_force_left_eV_per_angstrom": 0.627, "dopants": {"B": {"effective_coordination_number": 2.96, "oxygen_bond_angstrom": 1.367, "share_of_its_oxygens_on_Si": 0.13, "share_of_its_oxygens_on_Hf": 0.47}, "Ti": {"effective_coordination_number": 3.97, "oxygen_bond_angstrom": 1.813, "share_of_its_oxygens_on_Si": 0.14, "share_of_its_oxygens_on_Hf": 0.29}}, "Si_O_Si_bridges": 46, "oxygens_on_one_Si": 4, "O_O_bonds": 0}, "structure_from_the_learned_potentials": {"cell_angstrom": [10.5, 10.5, 29.0], "elements": "O O Si O O O O O O O Si O O O Si Si O O Si Si O O Si Si O O Si O Si Si O Si Si Si Si Si O Si Si O Si O Si O O O O O Si O O O O O O Si O O O O O O O Si O O Si O O O O O Hf O O Hf O O O O O Hf Hf Hf O Hf O O O O Hf O O O Hf O O Hf Hf O O O O O O O Hf O O O Hf Hf Hf O O O O O O O O Hf O O O Hf Hf Hf O Hf O Hf O O Hf O O O O Hf Hf Hf O O O O B O O O O B Ti O O O B Ti O B B O O O B", "tags": "010111010010110100001001011111000111000000000101000011110111110111111000211212212211112222212211112211211212211121122121221121121222211211221221111111111111111111111", "positions_angstrom": [[8.918, 8.432, 8.464], [3.316, 0.18, 12.21], [9.775, 1.052, 7.231], [8.011, 10.128, 10.251], [9.407, 7.67, 10.867], [5.729, 0.612, 11.154], [4.837, 8.443, 8.062], [8.919, 7.43, 16.136], [6.283, 1.078, 8.678], [0.777, 1.049, 6.643], [5.635, 7.393, 11.23], [5.702, 6.305, 5.634], [0.97, 10.37, 10.749], [4.742, 6.723, 10.042], [7.134, 6.383, 6.506], [1.751, 10.237, 12.178], [3.78, 4.45, 5.379], [2.109, 9.531, 5.518], [1.842, 8.138, 6.36], [5.511, 2.351, 8.033], [8.238, 7.019, 13.107], [2.535, 3.349, 7.333], [4.111, 5.93, 6.03], [8.003, 3.908, 10.503], [6.579, 3.515, 7.81], [1.621, 8.671, 12.546], [0.505, 1.251, 10.033], [4.138, 4.153, 11.881], [1.663, 7.064, 12.77], [8.346, 8.541, 9.976], [4.159, 5.885, 7.654], [8.142, 3.76, 7.532], [2.794, 3.078, 8.902], [0.606, 2.434, 12.711], [2.63, 4.562, 11.477], [9.274, 6.473, 11.981], [8.94, 2.442, 6.931], [2.239, 0.499, 6.216], [9.228, 8.556, 6.874], [8.087, 7.658, 6.104], [5.133, 6.892, 8.497], [8.111, 5.044, 6.507], [3.501, 2.99, 6.068], [4.367, 2.756, 9.101], [4.866, 2.257, 6.558], [10.424, 2.216, 11.222], [2.849, 6.98, 5.711], [6.48, 4.446, 10.667], [3.508, 9.333, 8.392], [3.264, 0.193, 7.498], [6.653, 6.576, 8.048], [2.259, 8.384, 7.929], [6.966, 7.802, 10.416], [2.445, 6.165, 11.676], [1.69, 3.621, 12.425], [4.48, 10.103, 11.28], [0.204, 7.961, 6.416], [2.404, 4.3, 9.89], [7.768, 2.27, 10.666], [5.709, 6.26, 12.372], [4.989, 8.697, 11.897], [1.134, 0.915, 13.122], [8.663, 4.085, 9.043], [6.998, 0.912, 10.177], [3.69, 9.794, 9.899], [8.884, 4.951, 11.453], [5.638, 4.671, 12.03], [1.842, 1.869, 9.379], [10.226, 2.75, 14.034], [9.102, 10.183, 6.621], [2.8, 1.732, 5.286], [9.939, 0.973, 8.85], [10.316, 7.999, 23.288], [2.842, 7.472, 18.727], [8.49, 5.174, 20.053], [6.816, 2.751, 23.29], [1.515, 5.143, 20.014], [1.569, 4.044, 23.662], [3.316, 1.276, 21.9], [4.442, 9.166, 15.502], [10.314, 9.25, 21.704], [3.316, 2.75, 23.288], [5.15, 1.145, 18.364], [10.227, 9.114, 19.609], [6.809, 10.43, 18.126], [8.55, 6.418, 18.396], [8.566, 1.605, 23.714], [3.316, 6.527, 21.902], [6.817, 6.526, 21.902], [8.564, 9.294, 23.662], [8.566, 5.414, 22.189], [8.615, 10.421, 20.043], [10.317, 6.528, 21.898], [1.565, 1.603, 23.712], [10.412, 1.657, 15.711], [7.397, 5.083, 15.018], [1.63, 5.777, 16.173], [10.348, 3.618, 19.506], [3.316, 8.0, 23.289], [5.066, 1.604, 23.714], [1.566, 9.95, 19.973], [9.842, 10.041, 17.844], [10.315, 1.277, 21.902], [1.324, 8.104, 15.832], [6.206, 7.778, 14.952], [5.067, 6.854, 23.714], [5.045, 6.414, 18.39], [6.815, 9.249, 21.706], [10.315, 4.001, 21.708], [5.024, 10.462, 20.036], [6.834, 8.968, 19.561], [8.545, 1.142, 18.297], [6.817, 7.999, 23.289], [3.399, 5.0, 18.151], [10.173, 5.059, 18.089], [5.062, 4.045, 23.663], [8.562, 4.046, 23.664], [10.122, 2.301, 17.697], [6.816, 1.277, 21.902], [5.114, 2.614, 19.722], [8.568, 6.853, 23.714], [5.066, 0.164, 22.189], [5.098, 7.903, 19.821], [1.534, 2.627, 19.721], [3.316, 4.0, 21.704], [3.224, 3.641, 19.593], [6.796, 3.87, 19.592], [1.565, 0.164, 22.187], [5.132, 5.144, 20.09], [5.066, 5.414, 22.19], [5.065, 9.294, 23.662], [8.564, 0.165, 22.189], [6.816, 3.999, 21.706], [0.071, 7.622, 18.245], [3.393, 9.098, 19.614], [1.564, 9.294, 23.66], [10.167, 10.215, 15.335], [6.846, 7.602, 18.068], [3.316, 9.248, 21.705], [10.316, 2.75, 23.29], [1.558, 6.064, 18.129], [1.565, 5.414, 22.19], [1.565, 6.854, 23.714], [8.264, 1.562, 16.144], [8.581, 7.857, 19.846], [4.122, 0.938, 16.09], [4.101, 10.077, 16.401], [4.595, 6.994, 16.517], [2.382, 6.769, 14.176], [6.809, 5.171, 18.076], [8.488, 2.613, 19.697], [6.753, 3.988, 14.521], [10.235, 8.763, 16.394], [3.444, 2.258, 17.847], [6.744, 2.422, 17.683], [0.174, 6.43, 12.777], [3.046, 1.728, 16.65], [7.709, 6.847, 14.804], [3.942, 9.906, 17.773], [1.794, 6.854, 15.408], [7.184, 2.354, 16.333], [6.485, 2.944, 15.356], [6.34, 3.87, 13.236], [1.868, 1.771, 16.055], [5.06, 7.926, 15.687]]}, "structure_after_r2SCAN": {"cell_angstrom": [10.5, 10.5, 29.0], "elements": "O O Si O O O O O O O Si O O O Si Si O O Si Si O O Si Si O O Si O Si Si O Si Si Si Si Si O Si Si O Si O Si O O O O O Si O O O O O O Si O O O O O O O Si O O Si O O O O O Hf O O Hf O O O O O Hf Hf Hf O Hf O O O O Hf O O O Hf O O Hf Hf O O O O O O O Hf O O O Hf Hf Hf O O O O O O O O Hf O O O Hf Hf Hf O Hf O Hf O O Hf O O O O Hf Hf Hf O O O O B O O O O B Ti O O O B Ti O B B O O O B", "tags": "010111010010110100001001011111000111000000000101000011110111110111111000211212212211112222212211112211211212211121122121221121121222211211221221111111111111111111111", "positions_angstrom": [[8.918, 8.432, 8.464], [3.308, 0.161, 12.22], [9.775, 1.052, 7.231], [7.997, 10.104, 10.247], [9.401, 7.638, 10.84], [5.72, 0.596, 11.152], [4.837, 8.443, 8.062], [8.819, 7.647, 15.673], [6.283, 1.078, 8.678], [0.777, 1.049, 6.643], [5.615, 7.368, 11.232], [5.702, 6.305, 5.634], [0.97, 10.368, 10.757], [4.731, 6.704, 10.037], [7.134, 6.383, 6.506], [1.738, 10.241, 12.195], [3.78, 4.45, 5.379], [2.109, 9.531, 5.518], [1.842, 8.138, 6.36], [5.511, 2.351, 8.033], [8.087, 6.921, 12.974], [2.535, 3.349, 7.333], [4.111, 5.93, 6.03], [8.026, 3.874, 10.515], [6.579, 3.515, 7.81], [1.593, 8.677, 12.589], [0.511, 1.246, 10.03], [4.116, 4.133, 11.878], [1.613, 7.064, 12.8], [8.33, 8.519, 9.97], [4.159, 5.885, 7.654], [8.142, 3.76, 7.532], [2.794, 3.078, 8.902], [0.566, 2.445, 12.697], [2.608, 4.56, 11.482], [9.247, 6.441, 11.951], [8.94, 2.442, 6.931], [2.239, 0.499, 6.216], [9.228, 8.556, 6.874], [8.087, 7.658, 6.104], [5.133, 6.892, 8.497], [8.111, 5.044, 6.507], [3.501, 2.99, 6.068], [4.367, 2.756, 9.101], [4.866, 2.257, 6.558], [10.409, 2.217, 11.2], [2.849, 6.98, 5.711], [6.511, 4.406, 10.773], [3.508, 9.333, 8.392], [3.264, 0.193, 7.498], [6.653, 6.576, 8.048], [2.259, 8.384, 7.929], [6.949, 7.78, 10.415], [2.403, 6.159, 11.714], [1.657, 3.628, 12.425], [4.47, 10.087, 11.284], [0.204, 7.961, 6.416], [2.394, 4.302, 9.891], [7.775, 2.24, 10.655], [5.636, 6.241, 12.386], [4.979, 8.68, 11.894], [1.128, 0.945, 13.11], [8.663, 4.085, 9.043], [6.99, 0.89, 10.174], [3.681, 9.786, 9.902], [8.948, 4.899, 11.437], [5.613, 4.642, 12.099], [1.85, 1.861, 9.378], [10.126, 2.774, 13.973], [9.102, 10.183, 6.621], [2.8, 1.732, 5.286], [9.939, 0.973, 8.85], [10.146, 7.462, 23.298], [2.045, 7.249, 19.041], [8.323, 4.642, 20.1], [6.646, 2.215, 23.301], [1.341, 4.623, 20.023], [1.399, 3.508, 23.673], [3.146, 0.739, 21.911], [4.127, 8.863, 15.558], [10.144, 8.714, 21.715], [3.146, 2.213, 23.299], [4.982, 0.692, 18.442], [10.098, 8.584, 19.594], [6.638, 9.986, 18.13], [8.415, 5.917, 18.537], [8.396, 1.069, 23.725], [3.146, 5.99, 21.913], [6.647, 5.989, 21.913], [8.394, 8.758, 23.673], [8.396, 4.877, 22.2], [8.475, 9.906, 20.014], [10.147, 5.992, 21.909], [1.395, 1.067, 23.723], [10.274, 1.735, 15.708], [7.445, 5.038, 15.09], [1.453, 5.686, 16.169], [10.255, 3.084, 19.541], [3.146, 7.463, 23.3], [4.895, 1.067, 23.724], [1.342, 9.645, 20.058], [9.705, 9.6, 17.853], [10.145, 0.741, 21.912], [1.278, 8.048, 15.941], [5.934, 7.536, 14.978], [4.896, 6.317, 23.725], [5.024, 5.888, 18.306], [6.645, 8.713, 21.716], [10.145, 3.464, 21.718], [4.886, 9.957, 20.059], [6.66, 8.491, 19.551], [8.399, 0.692, 18.287], [6.647, 7.462, 23.3], [3.215, 4.764, 18.194], [10.022, 4.526, 18.112], [4.892, 3.508, 23.674], [8.392, 3.509, 23.675], [10.009, 1.835, 17.807], [6.646, 0.74, 21.913], [4.94, 2.12, 19.809], [8.398, 6.317, 23.725], [4.896, -0.373, 22.2], [4.827, 7.443, 19.588], [1.484, 2.149, 19.664], [3.146, 3.463, 21.715], [3.099, 3.264, 19.573], [6.645, 3.347, 19.624], [1.394, -0.372, 22.198], [4.99, 4.658, 20.073], [4.896, 4.878, 22.201], [4.895, 8.757, 23.673], [8.394, -0.372, 22.2], [6.645, 3.462, 21.717], [-0.335, 7.072, 18.19], [3.122, 8.71, 19.621], [1.394, 8.758, 23.671], [10.23, 10.322, 15.352], [6.802, 7.125, 18.054], [3.146, 8.712, 21.716], [10.146, 2.213, 23.301], [1.286, 5.655, 18.141], [1.395, 4.878, 22.201], [1.394, 6.317, 23.725], [8.146, 1.491, 16.16], [8.396, 7.373, 19.964], [3.402, 0.532, 15.912], [3.646, 9.784, 16.393], [4.388, 6.733, 16.61], [2.274, 6.743, 14.23], [6.7, 4.654, 18.091], [8.323, 2.093, 19.723], [6.699, 3.981, 14.648], [10.143, 8.755, 16.224], [3.459, 1.979, 17.758], [6.526, 1.999, 17.729], [0.107, 6.469, 12.81], [2.8, 1.6, 16.604], [7.541, 6.82, 14.68], [3.62, 9.65, 17.797], [1.688, 6.794, 15.461], [7.025, 2.206, 16.414], [6.369, 2.983, 15.54], [6.23, 3.874, 13.379], [1.667, 2.143, 16.119], [4.805, 7.67, 15.74]]}, "run_times": ["melt and quench of 2 cells with the learned potential PET-MAD, 64 runs (165 atoms): 2,406 to 5,073 s each on 4 vCPUs (AMD EPYC, Intel Xeon).", "r²SCAN relaxation, 128 runs (165 atoms): 118 to 1,093 s each on 16 vCPUs (AMD EPYC, Intel Xeon).", "HSE06 single point, 4 runs (165 atoms): 463 to 652 s each on 16 vCPUs (AMD EPYC, Intel Xeon)."]}